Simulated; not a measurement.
{"material": "Sc₅Si₃ on 6H-SiC(000-1)", "family": "contacts to silicon carbide", "design": {"semiconductor": "6H-SiC", "face": "(000-1)", "contact": "Sc5Si3"}, "name": "Sc₅Si₃ on 6H-SiC(000-1)", "semiconductor": "6H-SiC", "semiconductor_face": "(000-1)", "contact": "Sc5Si3", "contact_structure": "Mn₅Si₃ type", "contact_space_group": "P6_3/mcm", "spin": "none, so any magnetic order is left out", "terminating_element": null, "segregated_element": null, "method": "Periodic cells of alternating semiconductor and contact, each with two interfaces and its own orientation of the contact, which takes the strain. The learned potential PET-MAD chose each cell's endings and arrangement. Our DFT code then relaxed all but the semiconductor's middle in r²SCAN (PAW, 480 eV). A barrier joins r²SCAN's Fermi level to the bulk's HSE06 band edges through the electrostatic potential in that middle, with spin–orbit coupling in the valence edge. It is the named face's, and the interface energy is the mean of that face's and the opposite one's. The interface energy is against the bulk semiconductor and the strained contact, whose strain energy is the learned potential's, at the chemical potentials given, which are in the middle of any range that is left free, and against the pure element for any added atoms. That with no reservoir has each cell at the potentials that favour it least, of those that the two crystals allow. A relaxation has settled once its forces are under 0.12 eV/Å and the next step promises under 0.03 eV, or once they are under 0.35 eV/Å and two steps have gained under 0.03 eV.", "check_against_measurements": {"summary": "This method failed its comparison with measurements on such contacts. Against 8 published barriers of cleanly laid or reacted contacts on bare 6H-SiC, it was 0.39 eV off (root mean square), and 0.18 eV too high on average. Seven more, on oxygen-covered 3C-SiC, were 0.71 eV too low. Over all 15, the difference between two contacts was 0.51 eV off, which is worse than the 0.41 eV of predicting none, and had the right sign in only 12 of 23 pairs that differ by 0.2 eV or more. Most compounds, and interface energies, are unchecked. The calculated gaps are 0.11 to 0.14 eV under the measured ones in Hara's thesis (Kyoto University). So these values are this method's, and aren't known to be a real contact's.", "properties": {}}, "notes": ["with one cell, the barrier is that of the arrangement found, and another search could give a different one", "on this polar face the barrier is rough, as the potential's slope in the semiconductor's middle is followed in a straight line to the face", "every interface is clean and at 0 K; the search lets the outer 3 to 4 Å of each crystal mix, which for a reactive metal can take up most or all of the contact, as that may be only 11 Å thick", "the search is short and can miss the lowest arrangement, and the barriers have no image lowering or band bending", "the k-mesh is shifted to leave out the zone's centre, so states at a band's very edge aren't sampled; a negative barrier means that the Fermi level lies in the band, and its size is rough", "VASP supplied the band edges' small steps from the k-mesh to the true extrema, and the spin–orbit shift", "the search could add or remove outer atoms, so the element that meets the contact needn't be the one that usually ends this face"], "electron_barrier_eV": 0.94, "hole_barrier_eV": 1.96, "hse06_band_gap_eV": 2.91, "interface_energy_J_per_m2": 1.35, "interface_energy_with_no_reservoir_J_per_m2": 1.39, "values_are": "means over the cells", "cells_without_a_result": 0, "barrier_standard_error_eV": 0.27, "barrier_standard_error_is": "from the 0.27 eV by which such a contact's cells usually scatter", "chemical_potentials_against_the_elements_eV": {"Si": -0.36, "C": -0.36, "Sc": -1.12}, "cells": [{"contact_face": "(0001)", "contact_strains_percent": [3.2, 3.2], "area_angstrom2": 57.4, "formula": "C63Sc27Si80", "electron_barrier_eV": 0.94, "hole_barrier_eV": 1.96, "interface_energy_J_per_m2": 1.35, "rough_electron_barrier_at_the_opposite_face_eV": 1.07, "k_mesh": [4, 4, 1], "largest_force_eV_per_angstrom": 0.078, "relaxation_settled": true, "thickest_mixed_layer_angstrom": 0.0, "contact_atoms": 44, "contact_atoms_over_3.6_angstrom_from_the_semiconductors": 31, "structure_from_the_learned_potential": {"lattice_angstrom": [[6.153, 5.329, 0.0], [-7.692, 2.664, 0.0], [1.571, 0.266, 38.214]], "species": ["Sc", "Sc", "Sc", "Si", "Si", "Si", "Sc", "Sc", "Si", "Si", "Si", "Sc", "Sc", "Sc", "Si", "Si", "Si", "Si", "Si", "Si", "Si", "C", "C", "C", "C", "C", "C", "C", "Si", "Si", "Si", "Si", "Si", "Si", "Si", "C", "C", "C", "C", "C", "C", "C", "Si", "Si", "Si", "Si", "Si", "Si", "Si", "C", "C", "C", "C", "C", "C", "C", "Si", "Si", "Si", "Si", "Si", "Si", "Si", "C", "C", "C", "C", "C", "C", "C", "Si", "Si", "Si", "Si", "Si", "Si", "Si", "C", "C", "C", "C", "C", "C", "C", "Si", "Si", "Si", "Si", "Si", "Si", "Si", "C", "C", "C", "C", "C", "C", "C", "Si", "Si", "Si", "Si", "Si", "Si", "Si", "C", "C", "C", "C", "C", "C", "C", "Si", "Si", "Si", "Si", "Si", "Si", "Si", "C", "C", "C", "C", "C", "C", "C", "Si", "Si", "Si", "Si", "Si", "Si", "Si", "C", "C", "C", "C", "C", "C", "C", "Sc", "Sc", "Sc", "Si", "Sc", "Si", "Si", "Sc", "Sc", "Si", "Sc", "Si", "Sc", "Sc", "Si", "Sc", "Si", "Si", "Sc", "Sc", "Sc", "Sc", "Sc", "Sc", "Si", "Si", "Si", "Sc", "Sc", "Sc"], "cartesian_positions_angstrom": [[-1.138, 7.8, -15.284], [-1.907, 2.438, -15.281], [1.53, 3.119, -15.28], [3.767, 5.017, -15.268], [-0.61, 4.91, -15.265], [-4.668, 3.426, -15.262], [1.545, 6.224, -13.762], [-3.076, 5.336, -13.39], [-0.864, 6.712, -12.662], [-2.981, 2.734, -12.659], [2.318, 3.894, -12.647], [-0.328, 3.692, -12.601], [-1.484, 0.539, -12.604], [-5.87, 3.776, -12.6], [0.001, 1.779, -10.476], [-0.042, 7.07, -10.412], [-3.086, 1.833, -10.41], [1.591, 4.425, -10.404], [4.61, 4.354, -10.359], [-1.612, 4.488, -10.355], [-4.538, 4.485, -10.354], [-6.13, 3.564, -9.862], [-1.541, 0.866, -9.862], [-0.019, 3.57, -9.859], [1.539, 6.22, -9.822], [-1.544, 6.22, -9.668], [-3.074, 3.559, -9.667], [3.08, 3.552, -9.663], [-6.145, 3.56, -7.911], [-0.009, 3.559, -7.91], [-1.538, 0.879, -7.911], [1.539, 6.22, -7.896], [-1.537, 6.218, -7.818], [-3.078, 3.554, -7.818], [3.078, 3.555, -7.816], [0.005, 0.017, -7.27], [1.523, 2.663, -7.269], [-1.528, 2.654, -7.27], [0.013, 5.321, -7.257], [-4.629, 2.661, -7.257], [3.079, 5.346, -7.256], [-3.075, 5.33, -7.206], [-4.622, 2.663, -5.352], [-3.075, 5.33, -5.327], [-1.531, 2.66, -5.358], [0.007, 5.325, -5.352], [0.003, 0.01, -5.358], [1.531, 2.662, -5.358], [3.08, 5.338, -5.352], [-6.154, 3.555, -4.724], [3.07, 3.556, -4.725], [-3.075, 3.546, -4.725], [-1.532, 6.222, -4.725], [-1.535, 0.889, -4.724], [-0.001, 3.551, -4.724], [1.539, 6.217, -4.723], [-6.153, 3.553, -2.831], [3.077, 3.553, -2.831], [-3.077, 3.553, -2.831], [-1.538, 6.217, -2.831], [-1.538, 0.888, -2.831], [0.0, 3.553, -2.831], [1.538, 6.217, -2.831], [0.0, 1.776, -2.204], [1.538, 4.441, -2.204], [-4.615, 4.441, -2.204], [4.615, 4.441, -2.204], [-3.077, 1.776, -2.204], [-1.538, 4.441, -2.204], [0.0, 7.105, -2.204], [0.0, 1.776, -0.317], [1.538, 4.441, -0.317], [-4.615, 4.441, -0.317], [4.615, 4.441, -0.317], [-3.077, 1.776, -0.317], [-1.538, 4.441, -0.317], [0.0, 7.105, -0.317], [-4.615, 2.664, 0.307], [-3.077, 5.329, 0.307], [-1.538, 2.664, 0.307], [0.0, 5.329, 0.307], [0.0, 0.0, 0.307], [1.538, 2.664, 0.307], [3.077, 5.329, 0.307], [-4.615, 2.664, 2.2], [-3.077, 5.329, 2.2], [-1.538, 2.664, 2.2], [0.0, 5.329, 2.2], [0.0, 0.0, 2.2], [1.538, 2.664, 2.2], [3.077, 5.329, 2.2], [0.0, 1.776, 2.831], [1.538, 4.441, 2.831], [-4.615, 4.441, 2.831], [4.615, 4.441, 2.831], [-3.077, 1.776, 2.831], [-1.538, 4.441, 2.831], [0.0, 7.105, 2.831], [-0.0, 1.772, 4.719], [1.539, 4.442, 4.719], [-4.618, 4.439, 4.72], [4.616, 4.436, 4.719], [-3.078, 1.775, 4.717], [-1.538, 4.439, 4.718], [0.002, 7.104, 4.72], [-6.156, 3.549, 5.355], [3.075, 3.552, 5.35], [-3.079, 3.552, 5.344], [-1.535, 6.214, 5.351], [-1.54, 0.882, 5.344], [0.002, 3.55, 5.344], [1.54, 6.217, 5.353], [0.002, 3.547, 7.224], [-3.083, 3.551, 7.225], [-1.544, 0.88, 7.226], [3.074, 3.558, 7.235], [-1.53, 6.21, 7.235], [1.546, 6.221, 7.241], [-6.156, 3.545, 7.244], [-1.539, 2.659, 7.826], [-3.075, 5.33, 7.844], [0.017, 5.319, 7.855], [6.144, 5.322, 7.859], [1.534, 2.658, 7.865], [-4.618, 2.667, 7.874], [3.077, 5.333, 7.881], [-1.584, 2.64, 9.705], [-3.086, 5.343, 9.726], [1.547, 2.654, 9.752], [0.064, 5.278, 9.748], [6.096, 5.287, 9.751], [-4.581, 2.704, 9.783], [3.072, 5.348, 9.795], [-3.06, 3.575, 10.378], [3.069, 3.55, 10.37], [-1.493, 6.167, 10.38], [-0.037, 3.519, 10.413], [-6.187, 3.522, 10.428], [-1.554, 0.911, 10.452], [1.564, 6.25, 10.467], [0.09, 1.855, 11.895], [0.034, 7.087, 11.914], [-1.773, 4.457, 11.936], [3.093, 3.497, 12.308], [-2.924, 0.988, 12.544], [-2.464, 6.887, 13.033], [-1.341, 2.948, 14.174], [1.304, 4.08, 14.438], [-4.218, 4.199, 14.403], [0.865, 6.991, 14.457], [0.176, 0.728, 14.708], [3.997, 4.351, 15.01], [-3.018, 1.386, 15.814], [-1.4, 5.523, 15.455], [-3.086, 3.733, 17.24], [-5.704, 2.718, 17.232], [0.967, 5.185, 17.203], [5.27, 5.254, 17.12], [3.031, 3.328, 17.326], [-0.317, 2.735, 17.252], [-3.038, 1.144, 18.673], [-1.491, 5.632, 18.606], [-4.203, 4.065, 20.09], [0.071, 0.741, 20.116], [-1.417, 3.101, 20.073], [0.631, 6.928, 20.082], [3.982, 4.126, 20.103], [1.188, 4.029, 20.105], [-3.036, 1.172, 21.511], [-1.498, 5.602, 21.597]]}, "structure_relaxed_in_r2scan": {"lattice_angstrom": [[6.153, 5.329, 0.0], [-7.692, 2.664, 0.0], [1.553, 0.266, 38.192]], "species": ["Sc", "Sc", "Sc", "Si", "Si", "Si", "Sc", "Sc", "Si", "Si", "Si", "Sc", "Sc", "Sc", "Si", "Si", "Si", "Si", "Si", "Si", "Si", "C", "C", "C", "C", "C", "C", "C", "Si", "Si", "Si", "Si", "Si", "Si", "Si", "C", "C", "C", "C", "C", "C", "C", "Si", "Si", "Si", "Si", "Si", "Si", "Si", "C", "C", "C", "C", "C", "C", "C", "Si", "Si", "Si", "Si", "Si", "Si", "Si", "C", "C", "C", "C", "C", "C", "C", "Si", "Si", "Si", "Si", "Si", "Si", "Si", "C", "C", "C", "C", "C", "C", "C", "Si", "Si", "Si", "Si", "Si", "Si", "Si", "C", "C", "C", "C", "C", "C", "C", "Si", "Si", "Si", "Si", "Si", "Si", "Si", "C", "C", "C", "C", "C", "C", "C", "Si", "Si", "Si", "Si", "Si", "Si", "Si", "C", "C", "C", "C", "C", "C", "C", "Si", "Si", "Si", "Si", "Si", "Si", "Si", "C", "C", "C", "C", "C", "C", "C", "Sc", "Sc", "Sc", "Si", "Sc", "Si", "Si", "Sc", "Sc", "Si", "Sc", "Si", "Sc", "Sc", "Si", "Sc", "Si", "Si", "Sc", "Sc", "Sc", "Sc", "Sc", "Sc", "Si", "Si", "Si", "Sc", "Sc", "Sc"], "cartesian_positions_angstrom": [[-1.143, 7.8, -15.264], [-1.894, 2.44, -15.254], [1.528, 3.112, -15.252], [3.758, 5.031, -15.273], [-0.6, 4.918, -15.26], [-4.663, 3.413, -15.26], [1.543, 6.232, -13.797], [-3.09, 5.329, -13.109], [-0.832, 6.72, -12.664], [-2.987, 2.683, -12.654], [2.283, 3.941, -12.66], [-0.326, 3.691, -12.58], [-1.478, 0.532, -12.591], [-5.862, 3.781, -12.572], [-0.0, 1.775, -10.478], [-0.054, 7.068, -10.392], [-3.082, 1.841, -10.39], [1.598, 4.414, -10.389], [4.608, 4.316, -10.394], [-1.644, 4.51, -10.39], [-4.498, 4.503, -10.395], [-6.117, 3.564, -9.863], [-1.546, 0.853, -9.86], [-0.027, 3.576, -9.862], [1.538, 6.218, -9.818], [-1.545, 6.221, -9.65], [-3.07, 3.557, -9.65], [3.077, 3.547, -9.649], [-6.141, 3.562, -7.917], [-0.014, 3.558, -7.916], [-1.537, 0.873, -7.915], [1.538, 6.218, -7.891], [-1.539, 6.216, -7.815], [-3.078, 3.555, -7.814], [3.079, 3.553, -7.814], [0.008, 0.016, -7.265], [1.521, 2.663, -7.265], [-1.528, 2.65, -7.264], [0.011, 5.32, -7.248], [-4.628, 2.66, -7.248], [3.079, 5.343, -7.248], [-3.076, 5.329, -7.193], [-4.625, 2.661, -5.352], [-3.076, 5.329, -5.325], [-1.531, 2.657, -5.359], [0.007, 5.322, -5.352], [0.003, 0.01, -5.359], [1.528, 2.662, -5.359], [3.079, 5.339, -5.352], [-6.154, 3.555, -4.719], [3.069, 3.556, -4.721], [-3.076, 3.544, -4.721], [-1.531, 6.222, -4.721], [-1.535, 0.888, -4.719], [-0.002, 3.55, -4.72], [1.538, 6.217, -4.718], [-6.153, 3.553, -2.831], [3.077, 3.553, -2.831], [-3.077, 3.553, -2.831], [-1.538, 6.217, -2.831], [-1.538, 0.888, -2.831], [0.0, 3.553, -2.831], [1.538, 6.217, -2.831], [0.0, 1.776, -2.204], [1.538, 4.441, -2.204], [-4.615, 4.441, -2.204], [4.615, 4.441, -2.204], [-3.077, 1.776, -2.204], [-1.538, 4.441, -2.204], [0.0, 7.105, -2.204], [0.0, 1.776, -0.317], [1.538, 4.441, -0.317], [-4.615, 4.441, -0.317], [4.615, 4.441, -0.317], [-3.077, 1.776, -0.317], [-1.538, 4.441, -0.317], [0.0, 7.105, -0.317], [-4.615, 2.664, 0.307], [-3.077, 5.329, 0.307], [-1.538, 2.664, 0.307], [0.0, 5.329, 0.307], [0.0, 0.0, 0.307], [1.538, 2.664, 0.307], [3.077, 5.329, 0.307], [-4.615, 2.664, 2.2], [-3.077, 5.329, 2.2], [-1.538, 2.664, 2.2], [0.0, 5.329, 2.2], [0.0, 0.0, 2.2], [1.538, 2.664, 2.2], [3.077, 5.329, 2.2], [0.0, 1.776, 2.831], [1.538, 4.441, 2.831], [-4.615, 4.441, 2.831], [4.615, 4.441, 2.831], [-3.077, 1.776, 2.831], [-1.538, 4.441, 2.831], [0.0, 7.105, 2.831], [0.001, 1.775, 4.718], [1.539, 4.444, 4.717], [-4.617, 4.442, 4.719], [4.617, 4.439, 4.718], [-3.076, 1.777, 4.716], [-1.537, 4.44, 4.717], [0.003, 7.106, 4.72], [-6.154, 3.553, 5.353], [3.075, 3.555, 5.349], [-3.078, 3.554, 5.342], [-1.533, 6.216, 5.348], [-1.539, 0.885, 5.343], [0.004, 3.552, 5.343], [1.542, 6.219, 5.35], [0.005, 3.55, 7.227], [-3.081, 3.553, 7.227], [-1.543, 0.885, 7.227], [3.076, 3.562, 7.236], [-1.529, 6.214, 7.234], [1.548, 6.223, 7.241], [-6.152, 3.549, 7.244], [-1.536, 2.664, 7.828], [-3.072, 5.334, 7.842], [0.018, 5.324, 7.857], [6.146, 5.326, 7.857], [1.538, 2.662, 7.867], [-4.617, 2.668, 7.873], [3.079, 5.334, 7.879], [-1.58, 2.651, 9.711], [-3.096, 5.338, 9.723], [1.55, 2.667, 9.758], [0.057, 5.289, 9.752], [6.103, 5.301, 9.745], [-4.58, 2.7, 9.781], [3.073, 5.349, 9.792], [-3.062, 3.573, 10.374], [3.073, 3.553, 10.379], [-1.497, 6.18, 10.375], [-0.036, 3.534, 10.421], [-6.185, 3.531, 10.425], [-1.549, 0.917, 10.438], [1.562, 6.247, 10.465], [0.09, 1.848, 11.894], [0.046, 7.103, 11.915], [-1.79, 4.482, 11.934], [3.146, 3.467, 12.332], [-2.904, 0.957, 12.554], [-2.433, 6.934, 13.022], [-1.334, 2.956, 14.136], [1.309, 4.049, 14.452], [-4.293, 4.179, 14.379], [0.848, 6.943, 14.466], [0.199, 0.731, 14.696], [4.01, 4.38, 15.016], [-3.013, 1.425, 15.809], [-1.434, 5.48, 15.482], [-3.076, 3.72, 17.286], [-5.701, 2.691, 17.245], [0.967, 5.19, 17.147], [5.244, 5.24, 17.077], [3.011, 3.297, 17.318], [-0.327, 2.741, 17.253], [-3.046, 1.112, 18.647], [-1.494, 5.644, 18.61], [-4.228, 4.072, 20.088], [0.067, 0.742, 20.131], [-1.448, 3.107, 20.036], [0.603, 6.923, 20.084], [3.98, 4.125, 20.112], [1.172, 4.023, 20.092], [-3.052, 1.186, 21.496], [-1.516, 5.592, 21.604]]}}], "run_times": ["structure search with the learned potential PET-MAD (170 atoms): 605 s on 16 vCPUs (Intel Xeon).", "r²SCAN relaxation in our DFT code (170 atoms): 150 s on 16 vCPUs (Intel Xeon).", "r²SCAN single point in our DFT code (170 atoms): 976 s on 16 vCPUs (Intel Xeon)."]}